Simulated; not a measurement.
{"formula": "CuInZrTeSe2", "space_group": "Cmcm", "property": "electric field gradients and quadrupole couplings", "method": {"name": "r²SCAN+rVV10", "program": "dft", "known_error": "In our tests on 74 crystals, 83 quadrupole couplings of various elements lay typically 10% from the measured ones, and within 25% four times in five, though small ones can be far off."}, "notes": ["The gradients are for atoms at rest. Vzz is the tensor's principal value of largest size. A coupling is the size of eQVzz/h, for the isotope's tabulated quadrupole moment Q (Stone, IAEA, INDC(NDS)-0833, 2021).", "Spin–orbit coupling is left out, which can move the gradients at and beside In and Te. In our tests it moved some heavy elements' by next to nothing, and Bi's in Bi₂Se₃ by over half.", "The remaining notes are on the crystal's structure and ground state.", "r²SCAN+rVV10 puts Cu's and Ag's filled d levels too high, so such a compound's gap is typically 0.6 to 1.1 eV too narrow, and can close."], "caution": "Some of these results are doubtful; see the notes after them.", "values": {"sites": {"Cu": {"Vzz_1e21_V_per_m2": -0.65, "asymmetry": 0.98, "isotope": "63Cu", "quadrupole_coupling_size_MHz": 3.47, "highest_NQR_line_MHz": 2.0}, "In": {"Vzz_1e21_V_per_m2": 2.95, "asymmetry": 0.38, "isotope": "115In", "quadrupole_coupling_size_MHz": 55.2, "highest_NQR_line_MHz": 9.09}, "Zr": {"Vzz_1e21_V_per_m2": 3.18, "asymmetry": 0.56, "isotope": "91Zr", "quadrupole_coupling_size_MHz": 13.5, "highest_NQR_line_MHz": 3.85}, "Te": {"Vzz_1e21_V_per_m2": -8.08, "asymmetry": 0.76}, "Se": {"Vzz_1e21_V_per_m2": 5.65, "asymmetry": 0.0}}}, "structure": {"cell": {"a": 3.884, "b": 14.663, "c": 10.498}, "sites": [["Cu", "4c", 0, 0.4676, 0.25], ["In", "4c", 0, 0.7722, 0.25], ["Zr", "4a", 0, 0, 0], ["Te", "4c", 0, 0.0849, 0.25], ["Se", "8f", 0, 0.3765, 0.0589]], "relaxed_in": "r²SCAN+rVV10", "starting_structure": "a calculated one from the Open Quantum Materials Database"}, "ground_state": {"method": "r²SCAN+rVV10", "program": "dft", "energy_above_hull_meV_per_atom": 109, "magnetic_order": "none"}, "notes_on_the_results": {"notes": ["By Löwdin's projections, Cu's d orbitals hold 9.75 electrons, and dxy + dx²−y² − (dxz + dyz)/2 − dz² is 0.00, with z along the axis of Vzz. These counts move charge from anions to cations, so they compare only between sites with like neighbours, and to about 0.03 electron. A positive imbalance makes Vzz more positive, but uneven p orbitals, which aren't counted, often outweigh it.", "At In, Zr, Te and Se, a coarser mesh of k-points may change the gradient by up to a quarter, or by 0.04 × 10²¹ V/m² where it is small.", "Where the asymmetry is near 1, Vzz's sign and axis say little.", "The remaining notes are on the crystal's structure and ground state.", "Spin–orbit coupling takes the ground state's density of states at the Fermi level from 0.03 to 0.05 per eV per atom."]}, "run_times": {"this_property": ["r²SCAN+rVV10 single point with electric field gradients, 2 runs (12 atoms): 20 s (320 k-points) and 28 s (648 k-points) on 16 vCPUs (AMD EPYC).", "r²SCAN+rVV10 single point (12 atoms, 320 k-points): 27 s on 16 vCPUs (Intel Xeon).", "Together these used 20 vCPU-minutes."]}}